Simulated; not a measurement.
{"formula": "CuTaO3", "space_group": "R-3", "property": "orbital make-up of the electronic states", "method": {"name": "r²SCAN, with Löwdin's projections of the states", "program": "our DFT code", "known_error": "In our tests on 61 crystals, our DFT code and VASP agreed within 0.05 eV on a centre and 1 point on a share nine times in ten, but another choice of orbitals often changes a share by 10 to 60% of itself, and typically moves a centre by 0.1 eV, or by 0.3 for an early metal's d and 0.7 for a metal's p."}, "notes": ["Our DFT code projects the states on free atoms' orbitals, made orthogonal by Löwdin's method, and our own script averages over energy, so counts and shares are approximate.", "A shell's centre is the mean energy of the middle 80% of its filled states, over all its element's atoms, and its marks are the means around their 10% and 90% points. Its count includes its share of the bonds, so a formally empty shell has one too.", "What a shell has below the lowest energy that is counted, as in the 2s bands of N, O and F, is left out, so its count can be short.", "Energies are from the valence-band top, and states are counted down to −12 eV. A shell may have gaps between its marks, so its centre is a mean and needn't be a level. Weight in a distant band can pull a mark far out, and the centre too.", "The shares of the highest filled and the lowest empty state are means over any states that are degenerate with them. Those within 0.3 eV can differ, since a flatter band nearby can outweigh that state.", "The rest of the states lies in shells that aren't named, such as most elements' outer s, or in no orbital, as between the atoms. Most metals' empty p shells aren't projected on, so their neighbours' counts and shares take in part of that weight.", "These states are calculated without spin–orbit coupling, which would split Ta 5d.", "The remaining notes are on the crystal's structure and ground state.", "r²SCAN binds monovalent Cu in oxides too weakly against divalent Cu and the metal, by about 0.1 eV for each Cu atom in our test against measurement. So it makes Cu₂O unstable against CuO and Cu, though the real one is stable.", "r²SCAN puts Cu's and Ag's filled d levels too high, so such a compound's gap is typically 0.8 to 1.5 eV too narrow, and can close."], "caution": "The crystal's structure or ground state is in some doubt; see the notes after the results.", "values": {"filled_shells": {"Cu 3d": {"electrons_per_atom": 9.8, "centre_eV": -0.56, "lower_mark_eV": -2.1, "upper_mark_eV": -0.1}, "Ta 5d": {"electrons_per_atom": 2.4, "centre_eV": -6.28, "lower_mark_eV": -7.7, "upper_mark_eV": -1.9}, "O 2p": {"electrons_per_atom": 4.9, "centre_eV": -5.34, "lower_mark_eV": -7.4, "upper_mark_eV": -3.5}}, "shares_within_0.3_eV_of_the_valence_band_top_percent": {"Cu 3d": 85, "O 2p": 9, "Ta 5d": 3, "the rest": 2}, "shares_within_0.3_eV_of_the_conduction_band_bottom_percent": {"Ta 5d": 69, "O 2p": 17, "Cu 3d": 3, "the rest": 11}, "shares_of_the_highest_filled_state_percent": {"Cu 3d": 84, "O 2p": 13, "Ta 5d": 1, "the rest": 2}, "shares_of_the_lowest_empty_state_percent": {"Ta 5d": 65, "O 2p": 15, "Cu 3d": 5, "the rest": 15}}, "structure": {"cell": {"a": 5.281, "c": 14.358}, "sites": [["Cu", "6c", 0, 0, 0.12], ["Ta", "6c", 0, 0, 0.3475], ["O", "18f", 0.012, 0.3749, 0.9242]], "relaxed_in": "r²SCAN", "starting_structure": "a calculated one from the Open Quantum Materials Database"}, "ground_state": {"method": "r²SCAN", "program": "our DFT code", "energy_above_hull_meV_per_atom": 146, "magnetic_order": "none"}, "notes_on_the_results": {"notes": ["The remaining notes are on the crystal's structure and ground state.", "Another structure of this formula, one from the Materials Project in space group C2/m, lies 104 meV per atom below the crystal."]}, "run_times": {"this_property": ["Our DFT code, r²SCAN single point with density of states (10 atoms, 6×6×6 k-mesh, 13×13×13 k-mesh for the density of states): 15 s on 16 vCPUs (AMD EPYC)."]}}